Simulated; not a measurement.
{"formula": "Na2SrCeS4", "space_group": "P2/m", "property": "relaxed structure and formation energy", "method": {"name": "r²SCAN", "program": "dft", "known_error": "On compounds other than oxides and halides in our tests, it missed measured formation enthalpies by 0.06 eV per atom and volumes by 1.6% on average. Its competing phases and elements may have used any of our builds. Put on one zero, their energies agreed within 0.13 meV per atom in nine of ten, but about one magnetic run in fifty ended in another state."}, "notes": ["A learned potential took the relaxation's first steps, and DFT finished it. No distortion of lower symmetry was looked for, except any that an order of spins or orbitals brings, so the crystal may be unstable against one.", "The hull is built from a list of measured and predicted phases of these elements, in the same method. Most of those were relaxed by a learned potential and then loosely by DFT, which in a few left the potential's cell as it was.", "A label such as Na1 counts that element's sites, in the structure's order.", "Our list of phases has no other structure of this formula, so none was compared.", "r²SCAN leaves the 4f electron of trivalent Ce at the Fermi level, which can make an insulator a metal. A partly filled 4f shell has several states in r²SCAN, and a calculation can end in one that is up to 0.1 eV per atom above the lowest.", "The gap in r²SCAN is typically 20 to 30% too narrow, by our tests."], "caution": "Some of these results are doubtful; see the notes after them.", "values": {"formation_energy_eV_per_atom": -1.932, "energy_above_hull_meV_per_atom": 31, "cohesive_energy_eV_per_atom": 4.4, "band_gap_eV": 1.16, "gap_is_direct": false, "least_direct_gap_eV": 1.18, "density_g_per_cm3": 3.38, "volume_Å3_per_atom": 24.65, "magnetic_order": "none", "dimensions_of_bonding": 3, "is_polar": false, "nearest_neighbours_Å": {"Ce–S": 2.69, "Na–S": 2.87, "Sr–S": 2.94}, "neighbours": {"Na1": "6 S (4 at 3.04 and 2 at 3.12 Å) [NaS₆ octahedron, angles 86 to 94°]", "Na2": "6 S (2 at 2.87 and 4 at 2.90 Å) [NaS₆ octahedron, angles 85 to 95°]", "Sr": "6 S (4 at 2.94 and 2 at 2.95 Å) [SrS₆ octahedron, angles 82 to 98°]", "Ce": "6 S (2 at 2.69 and 4 at 2.80 Å) [CeS₆ octahedron, angles 84 to 96°]", "S1": "1 Ce at 2.69 Å, 3 Na (2 at 2.90 and 1 at 3.12 Å) and 2 Sr at 2.94 Å", "S2": "2 Ce at 2.80 Å, 3 Na (1 at 2.87 and 2 at 3.04 Å) and 1 Sr at 2.95 Å"}, "lowest_mixture_of_other_formulas": [{"formula": "Na2CeS3", "space_group": "C2/m", "share_of_atoms": 0.75, "formation_energy_eV_per_atom": -1.796, "structure_is_by_analogy": true}, {"formula": "SrS", "space_group": "Fm-3m", "share_of_atoms": 0.25, "formation_energy_eV_per_atom": -2.464, "structure_is_from": "the Materials Project"}], "energy_above_that_mixture_meV_per_atom": 31}, "structure": {"cell": {"a": 6.996, "b": 4.156, "c": 7.207, "beta": 109.78}, "sites": [["Na", "1a", 0, 0, 0], ["Na", "1f", 0, 0.5, 0.5], ["Sr", "1e", 0.5, 0.5, 0], ["Ce", "1g", 0.5, 0, 0.5], ["S", "2m", 0.266, 0, 0.7295], ["S", "2n", 0.2679, 0.5, 0.2734]], "relaxed_in": "r²SCAN", "before_relaxation": {"source": "a calculated one from the Alexandria database", "space_group": "P2/m", "cell": {"a": 7.039, "b": 4.177, "c": 7.229, "beta": 109.88}, "sites": [["Na", "1a", 0, 0, 0], ["Na", "1f", 0, 0.5, 0.5], ["Sr", "1e", 0.5, 0.5, 0], ["Ce", "1g", 0.5, 0, 0.5], ["S", "2m", 0.2672, 0, 0.7299], ["S", "2n", 0.2702, 0.5, 0.2746]]}}, "notes_on_the_results": {"notes": ["Through its 6 S, Na1 shares edges with 6 Na, 4 Sr and 2 Ce, and corners with 6 Ce. Through its 6 S, Na2 shares edges with 6 Na, 2 Sr and 4 Ce, and corners with 6 Sr. Through its 6 S, Sr shares edges with 6 Na, 2 Sr and 4 Ce, and corners with 6 Na. Through its 6 S, Ce shares edges with 6 Na, 4 Sr and 2 Ce, and corners with 6 Na.", "The formation energy is relative to bcc Na, fcc Sr (ferromagnetic in r²SCAN, unlike the real metal; the moments lower that metal by about 8 meV per Sr atom), fcc Ce and orthorhombic S₈.", "No moments survive from a start with parallel spins.", "The band gap is indirect, from a point near k = (0.37, 0.03, −0.43) to the zone-boundary point k = (0.5, 0.5, 0). The least direct gap lies at a point near k = (0.36, 0, −0.42). Here k is in the reciprocal axes of the conventional cell.", "Its Ce comes out tetravalent, with no moment, which is doubtful in a compound without N, O, F or Cl: in our tests Ce was trivalent in all 30 such compounds that had a gap and a measured structure, though most of their formulas ask for that. So the real crystal, if it exists, may have moments on Ce, and then a narrower gap or none, whatever the method's usual error."]}, "run_times": {"relaxation_and_ground_state": ["The learned potential PET-MAD, first guess at the structure, which DFT may not use (8 atoms): 16 s on 4 vCPUs (Intel Xeon).", "r²SCAN single point, 2 runs (8 atoms): 21 s (54 k-points, spin-polarised) and 48 s (200 k-points) on 4 vCPUs (Intel Xeon).", "r²SCAN relaxation (8 atoms, 54 k-points, 5 steps): 14 s on 4 vCPUs (Intel Xeon).", "r²SCAN single point with band energies, 3 runs (8 atoms, 48 k-points): from 11 s (bands at 26 k-points) to 37 s (bands at 47 k-points) on 4 vCPUs (Intel Xeon), summing to 64 s.", "Together these used 11 vCPU-minutes."]}}